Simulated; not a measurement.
{"formula": "Ca3(SO4)3·2H2O", "space_group": "C2", "property": "band gap", "method": {"name": "HSE06, without phonons or spin–orbit coupling, but for the values that name the coupling", "program": "dft"}, "values": {"band_gap_eV": 7.88, "gap_type": "direct", "valence_top_at": "Γ", "conduction_bottom_at": "Γ", "least_direct_gap_eV": 7.88, "band_gap_with_spin_orbit_eV": 7.88}, "structure": {"cell": {"a": 11.903, "b": 6.993, "c": 6.344, "beta": 90.98}, "sites": [["Ca", "2a", 0, 0, 0], ["Ca", "4c", 0.2181, 0.6662, 0.3273], ["H", "4c", 0.008, 0.3829, 0.324], ["H", "4c", 0.0127, 0.5591, 0.8133], ["S", "2b", 0, 0.011, 0.5], ["S", "4c", 0.2234, 0.6744, 0.826], ["O", "4c", 0.0465, 0.4873, 0.2567], ["O", "4c", 0.0642, 0.8922, 0.352], ["O", "4c", 0.0745, 0.1334, 0.6327], ["O", "4c", 0.1244, 0.7289, 0.9535], ["O", "4c", 0.1822, 0.1472, 0.0216], ["O", "4c", 0.2006, 0.4985, 0.7049], ["O", "4c", 0.2468, 0.8262, 0.6714]], "relaxed_in": "r²SCAN", "starting_structure": "a calculated one from the Open Quantum Materials Database"}, "ground_state": {"method": "r²SCAN", "program": "dft", "energy_above_hull_meV_per_atom": 17, "band_gap_eV": 6.68, "magnetic_order": "none"}, "notes_on_the_results": {"notes": ["Spin–orbit coupling doesn't change the gap in r²SCAN on this structure, and so is taken not to change HSE06's."], "on_the_method": {"known_error": "In our tests on 19 crystals other than halides to which it gave over 6 eV, HSE06 missed the measured gap, mostly an edge of absorption, by 0.65 eV on average, and was usually too narrow."}}, "run_times": {"this_property": ["HSE06 single point with band energies (24 atoms, 3×3×3 k-mesh, bands at 5 k-points): 14 s on 16 vCPUs (AMD EPYC).", "r²SCAN+SOC single point with band energies (24 atoms, 36 k-points, with a search for the band edges over many further k-points): 91 s on 16 vCPUs (Intel Xeon).", "Together these used 28 vCPU-minutes.", "Of these, the runs added for a study of the band edges with spin–orbit coupling (methods run: r²SCAN+SOC) used 24 vCPU-minutes.", "A calculation may also rest on runs that weren't added for it."]}}